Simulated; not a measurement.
{"series": "A molecule breaks one of a surface atom's bonds (the etchant: HCl; the proton's relay: none; the surface: β-Si₃N₄(0001) with 6.0 NH₂ and 6.0 NH per nm²; the site: 1; the bond: to *N (a back bond); the atom's end groups: F₃; the atom's bonds to the solid: 1; the earlier steps: 2 × HF)", "what_changes": "the reacting element", "about": "These values are gathered from the members' own records, and the series may have further members that aren't given here. A pair of members is compared in the methods that have both. The methods disagree on it if two put it in opposite orders, each by more than any stated margin, and it's otherwise too close to tell if one is within that margin. Signs are counted likewise. A percentage is null where the mean size is within the margin. Agreement between methods doesn't show that they're right.", "quantities": [{"quantity": "the barrier from the lowest earlier minimum on the surface to the saddle, in eV"}, {"quantity": "the largest rise on the whole way from the reactants to the products, any desorption included, in eV"}, {"quantity": "the saddle's energy from the gas, in eV"}, {"quantity": "the adsorption energy, in eV"}, {"quantity": "the reaction energy, in eV", "methods_and_checks": [{"for": ["Ge", "Sn"], "about": "Plane-wave PAW DFT on slabs in VASP 6.6.1, with no zero-point terms. A learned potential proposed the structures, r²SCAN+rVV10 converged them, and any other method is a single point on those. Where 17 saddles from the same search were set against experiments, mostly for small molecules on silicon and metals, r²SCAN+rVV10's energy from the gas was off by 0.38 eV on average (70% of their mean size), and too low in 16. Against seven measured activation energies of eliminations from silanes, halodisilanes and germanes in the gas, r²SCAN+rVV10 with zero-point terms was off by 0.18 eV on average (8%), and missed our mark on the changes between like reactions (0.28 eV off, or about 100% of their mean size). On those molecules ωB97M-V (7%) and CCSD(T) (5%) met our marks. The highest step of one atom's removal didn't predict the measured activation energies of eight whole etches of Si and SiO₂, and missed our mark. Three of those, all by halogens or their atoms, had a stage for which no path to a stable product was found, and the other five were off by 0.8 eV on average (about 80%). These checks, and any counts of repeated searches, are from calculations in our DFT code, another code. The quickest 26 of 28 steps that were searched afresh in both codes had the same sort of outcome, though in one a search found only a part of the path. Their r²SCAN+rVV10 barriers and other energies differed by a mean 0.018 eV (under 2%), and by at most 0.05 eV but for two reaction energies (0.13 and 0.28 eV), whose searches probably found different products. The other 2 weren't compared. RPBE has no dispersion term, so can put a state that dispersion binds, as it does a large adsorbed molecule, far too high. The methods' agreement is therefore also counted without it. A value “on a cluster” is a hybrid's on the slab, corrected to the named method on a cluster that is cut from it, and so isn't independent of that hybrid's."}, {"for": ["Ti", "Zr"], "about": "Plane-wave PAW DFT on slabs in VASP 6.6.1, with no zero-point terms. A learned potential proposed the structures, r²SCAN+rVV10 converged them, and any other method is a single point on those. Where 17 saddles from the same search were set against experiments, mostly for small molecules on silicon and metals, r²SCAN+rVV10's energy from the gas was off by 0.38 eV on average (70% of their mean size), and too low in 16. Against seven measured activation energies of eliminations from silanes, halodisilanes and germanes in the gas, r²SCAN+rVV10 with zero-point terms was off by 0.18 eV on average (8%), and missed our mark on the changes between like reactions (0.28 eV off, or about 100% of their mean size). On those molecules ωB97M-V (7%) and CCSD(T) (5%) met our marks. The highest step of one atom's removal didn't predict the measured activation energies of eight whole etches of Si and SiO₂, and missed our mark. Three of those, all by halogens or their atoms, had a stage for which no path to a stable product was found, and the other five were off by 0.8 eV on average (about 80%). These checks, and any counts of repeated searches, are from calculations in our DFT code, another code. The quickest 26 of 28 steps that were searched afresh in both codes had the same sort of outcome, though in one a search found only a part of the path. Their r²SCAN+rVV10 barriers and other energies differed by a mean 0.018 eV (under 2%), and by at most 0.05 eV but for two reaction energies (0.13 and 0.28 eV), whose searches probably found different products. The other 2 weren't compared. RPBE has no dispersion term, so can put a state that dispersion binds, as it does a large adsorbed molecule, far too high. The methods' agreement is therefore also counted without it."}], "agreement": {"margin": 0.03, "all methods but RPBE and ωB97M-V on a cluster": {"on_each_pair's_order": {"agree": 5, "disagree": 0, "too_close_to_tell": 1}}, "all methods": {"on_each_pair's_order": {"agree": 5, "disagree": 0, "too_close_to_tell": 1}}, "HSE06-D3(BJ) against r²SCAN+rVV10": {"on_each_pair's_order": {"agree": 5, "disagree": 0, "too_close_to_tell": 1}, "mean_difference": 0.035, "mean_absolute_difference_as_percent_of_the_mean_size": 12.4}, "rev-vdW-DF2 against r²SCAN+rVV10": {"on_each_pair's_order": {"agree": 5, "disagree": 0, "too_close_to_tell": 1}, "mean_difference": -0.173, "mean_absolute_difference_as_percent_of_the_mean_size": 28.6}, "RPBE against r²SCAN+rVV10": {"on_each_pair's_order": {"agree": 5, "disagree": 0, "too_close_to_tell": 1}, "mean_difference": -1.13, "mean_absolute_difference_as_percent_of_the_mean_size": 187.1}, "ωB97M-V on a cluster against r²SCAN+rVV10": {"on_each_pair's_order": {"agree": 1, "disagree": 0}, "mean_difference": -0.015, "mean_absolute_difference_as_percent_of_the_mean_size": 4.3}}}]}